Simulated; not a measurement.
{"formula": "AuSnF6", "space_group": "P-1", "property": "altermagnetism and spin splitting", "method": {"name": "r²SCAN+rVV10", "program": "dft", "known_error": "Its classing of a given order agreed with a second analysis for all 137 antiferromagnets in our tests, so it is as sure as the calculated order and structure."}, "notes": ["The values leave out spin–orbit coupling.", "The remaining notes are on the crystal's structure and ground state.", "Without a U, the gap in r²SCAN+rVV10 of a compound with moments on an open d shell can be several times too narrow.", "With spin–orbit coupling a gap in r²SCAN+rVV10 is usually too narrow, so it needn't be nearer the real one than the gap without.", "r²SCAN+rVV10 can choose the wrong magnetic order, or give one to a crystal that really has none."], "values": {"is_altermagnet": false, "largest_spin_moment_within_a_sphere_μB": 0.62}, "structure": {"cell": {"a": 5.107, "b": 4.966, "c": 5.602, "alpha": 69.22, "beta": 86.57, "gamma": 60.28}, "sites": [["Au", "1a", 0, 0, 0], ["Sn", "1f", 0.5, 0, 0.5], ["F", "2i", 0.1342, 0.129, 0.2741], ["F", "2i", 0.2233, 0.2114, 0.7306], ["F", "2i", 0.4745, 0.4145, 0.285]], "relaxed_in": "r²SCAN+rVV10", "starting_structure": "a calculated one from the Alexandria database"}, "ground_state": {"method": "r²SCAN+rVV10", "program": "dft", "energy_above_hull_meV_per_atom": 29, "magnetic_order": "antiferromagnetic"}, "notes_on_the_results": {"notes": ["In the calculated order, spins are parallel out to 4.97 Å, and opposed in all of the Au–Au pairs at 5.06 Å and in all at 5.11 Å. The real crystal's pattern can be another.", "It isn't an altermagnet, since a translation takes one spin's atoms to the other's, which makes the two spins' bands the same at every k-point. None of the orders that were searched is one."]}}